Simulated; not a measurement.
{"formula": "Be2Sn2AsP3", "space_group": "C2", "property": "surface energy and band edges", "of": {"face": "(1 0 0)", "terminations": ["half a plane of AsP, with BeSn at 1.40 Å beneath it as cut", "half a plane of AsP, with BeSn at 1.40 Å beneath it as cut"]}, "method": {"name": "r²SCAN on a slab, with HSE06 for the band edges that are marked so", "program": "dft", "known_error": "In our tests on ten faces, ionisation energies were on average 0.4 eV off in HSE06 and 0.8 in r²SCAN, and up to 1.1 and 1.7 too low (MgO), and seven faces' affinities 0.3 and 0.4 eV off on average, and up to 0.9 and 1.2; the surface energy is untested."}, "notes": ["The band edges are the crystal's own, and leave out the face's states in the gap, which either side may hold.", "The cut leaves half of one plane on each side, and a face that ends in a whole plane can have very different values.", "The cut breaks 3.4 Be–As (2.28 Å), 3.4 Be–P (2.19 Å), 3.4 Sn–As (2.59 Å) and 3.4 Sn–P (2.52 Å) bonds per nm², for the two new faces together.", "The slab's two sides end in the same planes, but their atoms may lie differently, so its energy and stress are their means, and any pair of numbers has one for each.", "The slab is bare and stoichiometric. A learned potential (PET-OMat) chose its cut and starting positions, from which r²SCAN relaxed it, with its middle held. A reconstruction may have been missed.", "The values leave out spin–orbit coupling."], "structure": {"cell": {"a": 12.241, "b": 5.459, "c": 5.459, "beta": 116.31}, "sites": [["Be", "4c", 0.1285, 0, 0.3872], ["Sn", "4c", 0.1259, 0.5118, 0.872], ["As", "2a", 0, 0.2001, 0], ["P", "2b", 0, 0.8081, 0.5], ["P", "4c", 0.2499, 0.2562, 0.7005]], "relaxed_in": "r²SCAN", "starting_structure": "a calculated one from the Open Quantum Materials Database", "slab": {"atoms": 64, "thickness_A": 21.9, "surface_cell": {"a": 5.46, "b": 10.92, "gamma": 90.0}}}, "values": {"mean_surface_energy_J_per_m2": 0.98, "ionisation_energy_eV": [5.37, 5.37], "electron_affinity_eV": [4.3, 4.3], "ionisation_energy_hse06_eV": [5.58, 5.58], "electron_affinity_hse06_eV": [4.1, 4.1], "empty_surface_states_below_conduction_bottom_eV": 0.51, "mean_tensile_surface_stress_averaged_over_directions_N_per_m": 1.1, "outer_atoms_move_out_from_slab_middle_A": [{"P": -0.04, "As": 0.04}, {"P": -0.04, "As": 0.04}]}, "ground_state": {"method": "r²SCAN", "program": "dft", "energy_above_hull_meV_per_atom": 6, "magnetic_order": "none"}, "notes_on_the_results": {"notes": ["Relaxing forms new As–P bonds of 2.40 Å.", "Another cut of this face gives 1.05 J/m².", "The remaining notes are on the crystal's structure and ground state.", "At its size, the gap in r²SCAN is typically 20 to 40% too narrow, by our tests, and can be under half the real one."]}, "run_times": {"this_property": ["The learned potential PET-OMat, first guess at the structure, which DFT may not use (8 atoms): 11 s on 4 vCPUs (AMD EPYC).", "The learned potential PET-OMat, screening and relaxations of candidate slabs, 5 runs (at most 128 atoms): from 63 s (1 face) to 7.2 min (15 faces) on 16 vCPUs (AMD EPYC), summing to 13 min.", "r²SCAN single point, 30 runs: from 11 s (16 atoms, 126 k-points) to 5.0 min (80 atoms, 54 k-points, cell with vacuum) on 16 vCPUs (AMD EPYC), summing to 26 min.", "r²SCAN single point, 8 runs: from 10 s (8 atoms, 60 k-points) to 64 s (24 atoms, 9 k-points, cell with vacuum) on 4 vCPUs (AMD EPYC), summing to 4.2 min.", "r²SCAN relaxation in a fixed cell, 10 runs (cell with vacuum): from 16 s (24 atoms, 9 k-points, 5 steps) to 2.2 min (80 atoms, 10 k-points, 7 steps) on 16 vCPUs (AMD EPYC), summing to 9.5 min.", "r²SCAN single point with band energies, 5 runs (cell with vacuum): from 72 s (40 atoms, 25 k-points, bands at 20 k-points) to 2.5 min (80 atoms, 18 k-points, bands at 18 k-points) on 16 vCPUs (AMD EPYC), summing to 9.4 min.", "r²SCAN single point with band energies, 2 runs (8 atoms, bands at 1 k-point): 8 s (50 k-points) and 11 s (5×5×5 k-mesh) on 4 vCPUs (AMD EPYC).", "HSE06 single point with band energies (8 atoms, 5×5×5 k-mesh, bands at 4 k-points): 34 s on 16 vCPUs (AMD EPYC).", "HSE06 single point, 5 runs (cell with vacuum): from 3.4 min (24 atoms, 9 k-points) to 39 min (48 atoms, 6 k-points) on 16 vCPUs (AMD EPYC), summing to 88 min.", "Together these used 39 vCPU-hours.", "These runs were for 8 cuts of its faces together."]}}